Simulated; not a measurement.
{"property": "capture of carriers at a defect's level", "host": "wurtzite AlN", "formula": "AlN", "space_group": "P6_3mc", "defect": "Co on a site of Al", "symbol": "Co_Al", "level": "(+1/0)", "series": ["Capture at the levels of Co_Al in wurtzite AlN", "Capture at the (+1/0) level of Co_Al in wurtzite AlN, alone and with a neighbouring defect", "Capture at the (+1/0) level of defects on a site of Al in wurtzite AlN", "Capture at the (+1/0) level of Co on a cation's site, in several hosts"], "method": "Every value is calculated by DFT, and not measured, in our plane-wave PAW DFT code. Each is under its method's name: the screened hybrid HSE06; DD-r²SCAN, which is r²SCAN with a share of 1/ε∞ = 0.236 of unscreened exact exchange; the middle-range hybrid HISS; or plain r²SCAN, whose gap is too narrow. The cell has 160 sites, on r²SCAN's lattice, with one mean-value k-point and smooth cutoffs centred on 480 eV (HSE06 and HISS) and 510 eV (DD-r²SCAN and r²SCAN). Each charge's start came from a search of many sites, shapes and spins in r²SCAN and HSE06. HSE06 relaxed those starts. To find two states that a downhill path joins, one charge's structure is then given the other charge and relaxed. Each method relaxed both states at those spins, and followed each along the line through the minima, with closed shells kept unpolarised. Lower electronic states were searched for at both minima's structures, and not at the other points. The points take a looser SCF tolerance than the default, which moved a test's energy by under 0.2 meV. Where the carrier leaves its orbital on the defect, the difference of the two curves is extended as a straight line. Levels have Kumagai and Oba's correction (Phys. Rev. B 89, 195205), and count from that method's own band edges. The ions beyond the cell are added, as a second vibration that a point charge displaces, to the relaxation energies, Huang–Rhys factors, light, barriers and cross-sections. Cross-sections follow Alkauskas, Yan and Van de Walle (Phys. Rev. B 90, 075202), on each method's anharmonic curves. All take HSE06's electron–phonon coupling with the bands within 26 meV of the edge, uncorrected for the cell's charge, and a point charge's Sommerfeld factor at HSE06's harmonic mean mass. That analysis is by our own code. There is no spin–orbit coupling, dispersion term, vibrational entropy or narrowing of the gap by vibrations.", "lab_check": {"result": "This kind missed most of the marks that were set before it was compared with measurements. Only its levels passed. The figures are HSE06's, mostly for Si, Ge and GaN, and no gate oxide or silicon nitride was checked.", "levels": "Passed in HSE06 and DD-r²SCAN, and missed in the other two. 55 of 57 were found, and missed by 0.13 eV on average (10% of the gap), and by up to 0.67. DD-r²SCAN's missed by 0.13, HISS's by 0.18 and r²SCAN's by 0.28. Differences within a host missed by 0.14 eV, which is 90% of their mean size, though those over 0.2 eV had the right sign in 93% of pairs. The only three in oxides (Ga₂O₃ and ZnO) were all about 0.4 eV too shallow (34 to 71% of their depth). HSE06's gaps of GaN and AlN are 8% too narrow, and the other hybrids' 5 to 16% too wide. Oxides' gaps may be further off.", "relaxation_energies": "Missed. 20 were too large by 0.17 eV on average (53% of the measured mean), as an offset and not a factor, and the other hybrids' were larger still. In GaN about 0.07 eV of that comes from how the measured ones are defined. Changes within a host were good to 28%, and those over 0.1 eV had the right sign in 96% of pairs. Ten phonon energies were 37% too low, largely as they leave out the ions beyond the cell.", "light": "Missed. All 16 energies were too low, by 0.45 eV on average (17%; DD-r²SCAN's missed by 12% and HISS's by 11%) and by up to 1.3 in ZnO, though changes over 0.2 eV within a host all had the right sign. Ten widths in GaN were within 11% on average, but their order was unreliable.", "cross_sections": "Missed badly. 30 of 44 got a value. The 16 that release under three times their relaxation energy were off by a median factor of 10, and by up to 10⁵. The other 14 were off by a median factor of about 6,000, and by up to 10¹⁰ or more, nearly all too low, as were all 7 at attractive centres.", "barriers": "Missed. The cross-sections' own had a value for only 11, which missed by 0.02 eV on average, or as much as their size. Of the 16 classical barriers on the curves, 8 were under 0.1 eV, and the rest were 0.12 to 2.3 eV. So a high barrier or a small cross-section here doesn't show that the real capture is slow."}, "known_error": "A random sample, of 69 levels of 25 defects, was repeated in HSE06 in a cell about twice as large, at one k-point. In gaps over 2 eV the levels moved by 0.3% of the gap on average, the relaxation energies by 1.5% of their mean and the barriers by 5% of theirs. In narrower gaps those were 1.3%, 7% and 27%, the last mostly in a few cases. Cross-sections typically moved under twofold, but at worst by over 10⁵ (in Ge). By the later, fuller set of those repeats, about one in nine distances between the minima, and one in seven Huang–Rhys factors, moved by 10% or more. Searching 26 crossings in all coordinates changed their barriers by about 20% of their mean, and lowered 5 by over 0.1 eV. In a small cell, VASP's HSE06 repeated 172 sums of the two relaxation energies to 0.3% of their mean in the wider gaps, and to 0.5% in the narrower. In one more it ended in another electronic state, and was 55% higher. A barrier that rests on an extended curve is rough. Searching 47 defects again, with three times the random moves, found a state that was over 0.1 eV lower at 5 of their 154 stable charges (3%), all in oxides.", "definitions": "Q is the mass-weighted distance along the straight line from the higher charge's minimum (x = 0) to the lower's (x = 1). A charge's relaxation energy is its energy at the other's structure above its own minimum. Its phonon energy is from the cell's curvature along Q about that minimum, and its Huang–Rhys factor counts the phonons in its relaxation. A barrier on the curves is the least classical energy at which the two states meet, with the carrier at its band's edge. Tunnelling or a crossing off the line can make a real activation energy far lower, and a repulsive centre's field adds to it. Marcus's is (released − λ)²/4λ, for the mean relaxation energy λ, where the two are within twofold. A capture is inverted if it releases more than the final charge's relaxation energy. Light's energies are vertical ones, between the level and that band's edge. They're given where they lie in the gap and both charges keep the carrier on the defect, and don't show that it glows. A width is at half height, for a Gaussian. It takes one vibration along the line for all those in the cell, and so is narrower than they would give wherever soft and stiff ones both take part. A cross-section is for direct capture by many phonons alone, into one final structure, and is the coefficient over √(3kT/m), with the density-of-states mass. It leaves out capture through excited or hydrogen-like states, other vibrations, Auger capture and light, so a real one can be far larger. The carrier is taken to be in its band, though many oxides trap holes by themselves. A host's atom between the sites, with an empty site beside it, has sometimes just swung aside by about 1 Å, with its bonds whole. A small v is a vacancy.", "band_gap_eV": {"HSE06": 5.59, "DD-r²SCAN": 6.65, "HISS": 6.62, "r²SCAN": 4.91}, "level_above_valence_band_eV": {"HSE06": 0.56, "DD-r²SCAN": 0.97, "HISS": 0.62, "r²SCAN": 0.55}, "distance_between_the_minima_u½Å": {"HSE06": 0.68, "DD-r²SCAN": 0.7, "HISS": 0.7, "r²SCAN": 0.64}, "longest_move_of_an_atom_Å": {"HSE06": 0.06, "DD-r²SCAN": 0.06, "HISS": 0.05, "r²SCAN": 0.06}, "part_of_each_relaxation_energy_from_ions_beyond_the_cell_eV": 0.2, "states": [{"charge": 1, "net_spin_μB": 5, "structure_in_HSE06": "One Co lies on a 4-fold site of Al, with 4 N at 1.89 to 1.90 Å.", "relaxation_energy_eV": {"HSE06": 0.53, "DD-r²SCAN": 0.55, "HISS": 0.54, "r²SCAN": 0.49}, "phonon_energy_meV": {"HSE06": 77, "DD-r²SCAN": 77, "HISS": 77, "r²SCAN": 77}, "Huang_Rhys_factor": {"HSE06": 6.0, "DD-r²SCAN": 6.3, "HISS": 6.2, "r²SCAN": 5.5}}, {"charge": 0, "net_spin_μB": 4, "structure_in_HSE06": "One Co lies on a 4-fold site of Al, with 4 N at 1.93 to 1.96 Å.", "relaxation_energy_eV": {"HSE06": 0.55, "DD-r²SCAN": 0.57, "HISS": 0.58, "r²SCAN": 0.51}, "phonon_energy_meV": {"HSE06": 80, "DD-r²SCAN": 80, "HISS": 80, "r²SCAN": 80}, "Huang_Rhys_factor": {"HSE06": 6.2, "DD-r²SCAN": 6.5, "HISS": 6.4, "r²SCAN": 5.7}}], "electron_capture": {"reaction": "Co_Al(+1) + e⁻ → Co_Al(0)", "centre": "attractive", "energy_released_eV": {"HSE06": 5.03, "DD-r²SCAN": 5.68, "HISS": 5.99, "r²SCAN": 4.35}, "barrier_on_the_curves_eV": {"HSE06": "over 2.5", "DD-r²SCAN": "over 2.5", "HISS": "over 2.5", "r²SCAN": "over 2.5"}, "Marcus's_barrier_eV": {"HSE06": "over 2.5", "DD-r²SCAN": "over 2.5", "HISS": "over 2.5", "r²SCAN": "over 2.5"}, "emitted_light_eV": {"HSE06": 4.48, "DD-r²SCAN": 5.1, "HISS": 5.42, "r²SCAN": 3.84}, "its_width_at_0_K_eV": {"HSE06": 0.53, "DD-r²SCAN": 0.55, "HISS": 0.55, "r²SCAN": 0.52}, "absorbed_light_that_frees_the_carrier_eV": {"HSE06": 5.55, "DD-r²SCAN": 6.22, "HISS": 6.54, "r²SCAN": 4.84}, "doubts_on_the_cross_section": "In HSE06 the capture releases over three times its relaxation energy, where one vibration gives far too little, and other routes usually take over. The coupling along the line is very weak, as it is where symmetry forbids it, so other vibrations, or a band just past the edge, may carry the capture. The coupling is that of one of several orbitals of nearly the same energy, so the carrier's own may differ. An attractive centre often captures much faster through its hydrogen-like states.", "direct_multiphonon_cross_section_at_300_K_cm²": {"HSE06": "under 1e-24", "DD-r²SCAN": "under 1e-24", "HISS": "under 1e-24", "r²SCAN": "under 1e-24"}, "in_HSE06": {"coupling_eV_per_u½Å": 0.0039, "coupling_taken_at": "Co_Al(+1)", "Sommerfeld_factor_at_300_K": 11.0}}, "hole_capture": {"reaction": "Co_Al(0) + h⁺ → Co_Al(+1)", "centre": "neutral", "energy_released_eV": {"HSE06": 0.56, "DD-r²SCAN": 0.97, "HISS": 0.62, "r²SCAN": 0.55}, "barrier_on_the_curves_eV": {"HSE06": 0.0, "DD-r²SCAN": 0.09, "HISS": 0.0, "r²SCAN": 0.0}, "Marcus's_barrier_eV": {"HSE06": 0.0, "DD-r²SCAN": 0.08, "HISS": 0.0, "r²SCAN": 0.0}, "emitted_light_eV": {"DD-r²SCAN": 0.43, "HISS": 0.08, "r²SCAN": 0.07}, "absorbed_light_that_frees_the_carrier_eV": {"HSE06": 1.12, "DD-r²SCAN": 1.55, "HISS": 1.2, "r²SCAN": 1.06}, "doubts_on_the_cross_section": "The coupling along the line is very weak, as it is where symmetry forbids it, so other vibrations, or a band just past the edge, may carry the capture. The coupling is that of one of several orbitals of nearly the same energy, so the carrier's own may differ.", "direct_multiphonon_cross_section_at_300_K_cm²": {"HSE06": 2.8e-18, "DD-r²SCAN": 8.7e-19, "HISS": 2.8e-18, "r²SCAN": 2.5e-18}, "its_range_among_the_hybrids_in_decades": 0.5, "in_HSE06": {"coupling_eV_per_u½Å": 0.0014, "coupling_taken_at": "Co_Al(+1)", "Sommerfeld_factor_at_300_K": 1.0, "coefficient_at_300_K_cm³_per_s": 2.6e-11, "cross_section_cm²": {"150 K": 4e-18, "450 K": 2.2e-18}, "its_activation_energy_near_300_K_eV": -0.01}}, "agreement_between_methods": {"the_level_lies": {"in the gap's lower half": "HSE06, DD-r²SCAN, HISS and r²SCAN"}, "the_lower_barrier_on_the_curves_is": {"the hole's": "HSE06, DD-r²SCAN, HISS and r²SCAN"}, "the_electron's_capture_is": {"inverted": "HSE06, DD-r²SCAN, HISS and r²SCAN"}, "the_hole's_capture_is": {"inverted": "HSE06, DD-r²SCAN, HISS and r²SCAN"}, "range_of_λ_among_the_hybrids_as_percent_of_its_mean": 4}, "atoms_in_HSE06": {"orbital_that_takes_the_carrier": "By Löwdin's projections at x = 0.5 and one k-point, which can make like atoms differ, it has 81% on Co1 (mostly d), and 0% on the half of the atoms that is furthest from the defect.", "bonds_and_near_distances_that_change_most_Å_from_+1_to_0": ["N4–Co1 1.896 → 1.963", "N2–Co1 1.890 → 1.939", "N3–Co1 1.890 → 1.939", "N4–Al2 1.926 → 1.879", "Al3–N2 1.938 → 1.892", "Al1–N3 1.938 → 1.892"], "columns": "atom | place at x = 0, in Å from the defect's middle | move to x = 1, in Å | moments at x = 0 and 1, in μB | Bader charges likewise", "nearest_atoms": ["Co1 | 0.00 0.00 0.00 | 0.00 0.01 -0.01 | 3.18 3.01 | 1.52 1.43", "N1 | 0.00 1.80 -0.59 | 0.00 0.05 0.00 | 0.33 0.18 | -2.07 -2.22", "N2 | 1.56 -0.90 -0.59 | 0.03 -0.03 -0.02 | 0.33 0.17 | -2.07 -2.23", "N3 | -1.56 -0.90 -0.59 | -0.03 -0.03 -0.02 | 0.33 0.17 | -2.07 -2.23", "N4 | 0.00 0.00 1.90 | 0.00 0.01 0.06 | 0.34 0.17 | -2.07 -2.23", "Al1 | -1.55 -0.90 -2.53 | 0.00 0.00 0.03 | 0.02 0.01 | 2.48 2.48", "Al2 | 0.00 1.83 2.50 | 0.00 -0.02 0.00 | 0.02 0.01 | 2.48 2.48", "Al3 | 1.55 -0.90 -2.53 | 0.00 -0.01 0.03 | 0.02 0.01 | 2.48 2.48"]}, "curves_in_HSE06": {"columns": "x | Q in u½Å | the cell's energy in eV above its own minimum, of Co_Al(+1) | of Co_Al(0). Brackets mark a point that the curve leaves out, as one charge's electrons are changing their state there or before it, and a dash one that wasn't obtained.", "points": ["-2.74 | -1.87 | 2.606 | 4.960", "-2.03 | -1.38 | 1.405 | 3.235", "-1.34 | -0.91 | 0.604 | 1.925", "-0.65 | -0.44 | 0.142 | 0.962", "0.00 | 0.00 | 0.000 | 0.351", "0.25 | 0.17 | 0.021 | 0.198", "0.50 | 0.34 | 0.082 | 0.088", "0.75 | 0.51 | 0.184 | 0.022", "1.00 | 0.68 | 0.325 | 0.000", "1.63 | 1.11 | 0.855 | 0.140", "2.31 | 1.57 | 1.687 | 0.600", "3.00 | 2.04 | 2.800 | 1.400", "3.72 | 2.53 | (3.379) | 2.599"]}, "host_crystal": {"primitive_cell_Å": ["3.1071 0.0000 0.0000", "-1.5536 2.6908 0.0000", "0.0000 0.0000 4.9789"], "supercell_matrix": [[-4, 0, 0], [1, -2, 2], [2, 5, 0]], "nearest_image_Å": 12.4, "means_over_directions_in_r²SCAN": {"optical_permittivity": 4.24, "static_permittivity": 8.23, "mean_longitudinal_optical_phonon_meV": 113}, "masses_of_one_band_and_valley_in_HSE06": {"electron": {"density_of_states": 0.3, "harmonic_mean": 0.3}, "hole": {"density_of_states": 1.6, "harmonic_mean": 0.64}}}, "run_times": ["HSE06 relaxation and search for lower electronic states in our DFT code, 3 runs (160 atoms): 25 to 50 s each on one H100.", "HSE06 in our DFT code: both charges' relaxations, the points of both curves, and the searches for lower electronic states (160 atoms): 211 s on one H100.", "HSE06 relaxation of the perfect supercell, and band edges in the primitive cell, in our DFT code (160 atoms): 16 s on one H200.", "HSE06 electron–phonon couplings with the band edges in our DFT code (160 atoms): 60 s on one H100.", "DD-r²SCAN in our DFT code: both charges' relaxations, the points of both curves, and the searches for lower electronic states (160 atoms): 275 s on one H100.", "DD-r²SCAN relaxation of the perfect supercell, and band edges in the primitive cell, in our DFT code (160 atoms): 17 s on one H200.", "HISS in our DFT code: both charges' relaxations, the points of both curves, and the searches for lower electronic states (160 atoms): 268 s on one H100.", "HISS relaxation of the perfect supercell, and band edges in the primitive cell, in our DFT code (160 atoms): 34 s on one H200.", "r²SCAN in our DFT code: both charges' relaxations, the points of both curves, and the searches for lower electronic states (160 atoms): 872 s on 32 vCPUs (AMD EPYC 9755).", "r²SCAN relaxation of the perfect supercell, and band edges in the primitive cell, in our DFT code (160 atoms): 12 s on one H200."]}